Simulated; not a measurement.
{"formula": "CaMnO2", "space_group": "R-3m", "property": "refractive index and optical absorption", "method": {"name": "r²SCAN+U by independent particles, moved to HSE06's gap, without excitons, local fields, phonons or spin–orbit coupling", "program": "dft", "known_error": "We have no test on magnets, and in our tests on 54 other crystals with direct gaps over 1.2 eV, it missed the refractive index measured below the gap by 3% on average."}, "notes": ["In a magnet one shift for all transitions is crude, and those within an ion's own shell, which colour many such crystals, are missing. Its magnetic order, with its orbitals, has less symmetry than the given structure, and so adds to any difference between polarisations. Domains, or warmth, would average that part out.", "The onsets share the error of HSE06's gap. In our tests on eight chalcogenides of divalent manganese, HSE06 missed the measured gap by 0.3 eV on average, and was about 1 eV too narrow in the one oxide.", "The remaining notes are on the crystal's structure and ground state.", "In our tests on oxides of divalent Mn or Ni, the gap in r²SCAN with a U was mostly too narrow, by up to 1.8 eV.", "r²SCAN+U can choose the wrong magnetic order, or give one to a crystal that really has none."], "caution": "Some of these results are doubtful; see the notes after them.", "structure": {"cell": {"a": 3.277, "c": 15.836}, "sites": [["Ca", "3a", 0, 0, 0], ["Mn", "3b", 0, 0, 0.5], ["O", "6c", 0, 0, 0.2457]], "relaxed_in": "r²SCAN+U (U = 1.7 eV on Mn)", "starting_structure": "a calculated one from the Materials Project"}, "values": {"refractive_index_at_long_wavelengths": 1.94, "electronic_permittivity": 3.76, "refractive_index_at_589_nm": 1.98, "refractive_index_at_589_nm_by_polarisation": {"across c": 1.98, "along c": 1.97}, "birefringence_at_long_wavelengths": 0.013, "birefringence_at_589_nm": 0.015, "abbe_number": 35, "onset_of_direct_absorption_at_1_per_μm_eV": 4.49, "onset_above_band_gap_eV": 0.52, "onset_of_direct_absorption_at_10_per_μm_eV": 5.66, "direct_absorption_at_589_nm_per_μm": 0, "efficiency_of_an_ideal_solar_cell_0.5_μm_thick_by_direct_absorption_percent": 0.0}, "ground_state": {"method": "r²SCAN+U", "program": "dft", "energy_above_hull_meV_per_atom": 23, "magnetic_order": "antiferromagnetic"}, "notes_on_the_results": {"notes": ["Every transition is moved up by 0.84 eV, which makes the least direct gap 4.16 eV, as in HSE06. The band gap in HSE06 is 3.97 eV, and without phonons nothing is absorbed between the two.", "The transition across r²SCAN+U's least direct gap is forbidden or nearly so: its Kane energy 2|p|²/m is under 0.01 eV. The first transition at that point whose mean Kane energy is 1 eV or more lies 1.32 eV higher.", "Direct absorption that is under 1 per μm, but can still matter in a thick piece, begins at the least direct gap of 4.16 eV.", "Some polarisation reaches 1 per μm at 4.45 eV, and at 4.54 eV all of them do, a spread of 0.09 eV.", "Up to 11 eV, the mean ε₂, smoothed, has peaks of 4.0 at 6.8 eV, 5.4 at 8.2 eV and 5.1 at 9.5 eV.", "The order of its spins splits polarisations that the given structure makes alike, so the spread of the onsets is unsure, and the birefringence may owe something to that order.", "The remaining notes are on the crystal's structure and ground state.", "In its magnetic order, a distortion shifts atoms by up to 0.02 Å, which is averaged out in the structure that is given."]}, "run_times": {"this_property": ["HSE06 single point with band energies (16 atoms, 30 k-points, bands at 5 k-points, spin-polarised): 36 s on 16 vCPUs (AMD EPYC).", "r²SCAN+U single point with independent-particle optics, 2 runs (16 atoms, 216 k-points, spin-polarised): 27 s (1 k-point for the optics, 65 empty bands) and 15 min (85 empty bands) on 16 vCPUs (AMD EPYC).", "Together these used 4.3 vCPU-hours."]}}